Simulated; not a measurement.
{"formula": "ScRh3Ge2", "space_group": "P6_3/mmc", "property": "relaxed structure and formation energy", "method": {"name": "r²SCAN", "program": "dft", "known_error": "On alloys and other crystals with few anions or none in our tests, it missed measured formation enthalpies by 0.05 eV per atom and volumes by 1.5% on average. Its competing phases and elements may have used any of our builds. Put on one zero, their energies agreed within 0.13 meV per atom in nine of ten, but about one magnetic run in fifty ended in another state."}, "notes": ["A learned potential took the relaxation's first steps, and DFT finished it. No distortion of lower symmetry was looked for, except any that an order of spins or orbitals brings, so the crystal may be unstable against one.", "The hull is built from a list of measured and predicted phases of these elements, in the same method. Most of those were relaxed by a learned potential and then loosely by DFT, which in a few left the potential's cell as it was.", "In our tests the cohesive energies of 22 transition metals missed by 0.4 eV per atom on average, and a compound carries its elements' errors in proportion.", "The states at the Fermi level are averaged over about 0.1 eV.", "A label such as Rh1 counts that element's sites, in the structure's order.", "The formation energy is relative to hcp Sc (ferromagnetic in r²SCAN, unlike the real metal; the moments lower that metal by about 40 meV per Sc atom), fcc Rh and diamond Ge.", "Our list of phases has no other structure of this formula, so none was compared."], "structure": {"cell": {"a": 4.239, "c": 11.671}, "sites": [["Sc", "2b", 0, 0, 0.25], ["Rh", "2a", 0, 0, 0], ["Rh", "4f", "1/3", "2/3", 0.1238], ["Ge", "4f", "1/3", "2/3", 0.5949]], "relaxed_in": "r²SCAN", "before_relaxation": {"source": "a calculated one from the Alexandria database", "space_group": "P6_3/mmc", "cell": {"a": 4.283, "c": 11.686}, "sites": [["Sc", "2b", 0, 0, 0.25], ["Rh", "2a", 0, 0, 0], ["Rh", "4f", "1/3", "2/3", 0.1252], ["Ge", "4f", "1/3", "2/3", 0.5968]]}}, "values": {"formation_energy_eV_per_atom": -0.837, "energy_above_hull_meV_per_atom": 9, "cohesive_energy_eV_per_atom": 5.52, "band_gap_eV": 0.0, "states_at_fermi_level_per_eV_per_atom": 0.32, "unenhanced_sommerfeld_coefficient_mJ_per_K2_per_mol_of_atoms": 0.75, "density_g_per_cm3": 9.12, "volume_Å3_per_atom": 15.14, "magnetic_order": "none", "dimensions_of_bonding": 3, "is_polar": false, "nearest_neighbours_Å": {"Rh–Ge": 2.47, "Sc–Rh": 2.86}, "neighbours": {"Sc": "8 Rh (6 at 2.86 and 2 at 2.92 Å) and 6 Ge at 3.04 Å", "Rh1": "6 Ge at 2.69 Å, 6 Rh at 2.84 Å and 2 Sc at 2.92 Å", "Rh2": "4 Ge (3 at 2.47 and 1 at 2.55 Å), 4 Rh (3 at 2.84 and 1 at 2.95 Å) and 3 Sc at 2.86 Å", "Ge": "7 Rh (3 at 2.47, 1 at 2.55 and 3 at 2.69 Å) and 3 Sc at 3.04 Å"}, "shortest_distances_of_other_pairs_Å": {"Ge–Ge": 3.3}, "lowest_mixture_of_other_formulas": [{"formula": "Sc4Rh7Ge6", "space_group": "Im-3m", "share_of_atoms": 0.405, "formation_energy_eV_per_atom": -0.982, "structure_is_from": "the Materials Project"}, {"formula": "ScRh4Ge2", "space_group": "Pnma", "share_of_atoms": 0.333, "formation_energy_eV_per_atom": -0.787, "structure_is_by_analogy": true}, {"formula": "ScRh6Ge4", "space_group": "P-6m2", "share_of_atoms": 0.262, "formation_energy_eV_per_atom": -0.711, "structure_is_from": "Alexandria"}], "energy_above_that_mixture_meV_per_atom": 9}, "notes_on_the_results": {"notes": ["The relaxed crystal is itself among the listed phases, one from Alexandria.", "No lower state came from starting with parallel spins."]}, "run_times": {"relaxation_and_ground_state": ["The learned potential PET-MAD, first guess at the structure, which DFT may not use (12 atoms): 24 s on 4 vCPUs (AMD EPYC).", "r²SCAN single point, 5 runs (12 atoms): from 7 s (243 k-points, spin-polarised, light settings) to 24 s (720 k-points) on 4 vCPUs, summing to 76 s.", "r²SCAN relaxation, 2 runs (12 atoms): 19 s (324 k-points, 5 steps) and 22 s (720 k-points, 4 steps) on 4 vCPUs (Intel Xeon).", "r²SCAN single point with band energies (12 atoms, 324 k-points, bands at 128 k-points): 34 s on 4 vCPUs (AMD EPYC).", "Together these used 12 vCPU-minutes."]}}